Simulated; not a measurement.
{"formula": "Sr2Pt2Sb", "space_group": "Immm", "property": "orbital make-up of the electronic states", "method": {"name": "r²SCAN+rVV10, with Löwdin's projections of the states", "program": "our DFT code", "known_error": "In our tests on 61 crystals, our DFT code and VASP agreed within 0.05 eV on a centre and 1 point on a share nine times in ten, but another choice of orbitals often changes a share by 10 to 60% of itself, and typically moves a centre by 0.1 eV, or by 0.3 for an early metal's d and 0.7 for a metal's p."}, "notes": ["Our DFT code projects the states on free atoms' orbitals, made orthogonal by Löwdin's method, and our own script averages over energy, so counts and shares are approximate.", "A shell's centre is the mean energy of the middle 80% of its filled states, over all its element's atoms, and its marks are the means around their 10% and 90% points. Its count includes its share of the bonds, so a formally empty shell has one too.", "Energies are from the Fermi level, and states are counted down to −12 eV, or −17 for Sb 5s and Sb 5p. A shell may have gaps between its marks, so its centre is a mean and needn't be a level. Weight in a distant band can pull a mark far out, and the centre too.", "Densities of states are of both spins, and are converged to about 5%, except beside narrow peaks and in dips. Those at the Fermi level are averaged over about 0.1 eV, so beside a steep edge they take in its tail.", "The rest of the states lies in shells that aren't named, such as most elements' outer s, or in no orbital, as between the atoms. Most metals' empty p shells aren't projected on, so their neighbours' counts and shares take in part of that weight.", "The empty d shell of Sr is projected on for the shares, and not for the counts.", "The d shell of Sr is wide enough to take in part of the neighbours' states, so its weight at the Fermi level can be too high.", "These states are calculated without spin–orbit coupling, which would split Pt 5d and Sb 5p."], "values": {"filled_shells": {"Pt 5d": {"electrons_per_atom": 9.3, "centre_eV": -3.04, "lower_mark_eV": -4.4, "upper_mark_eV": -1.5}, "Sb 5s": {"electrons_per_atom": 1.7, "centre_eV": -9.67, "lower_mark_eV": -10.4, "upper_mark_eV": -3.5}, "Sb 5p": {"electrons_per_atom": 4.1, "centre_eV": -3.12, "lower_mark_eV": -5.6, "upper_mark_eV": -0.7}}, "states_at_the_fermi_level_per_eV_per_atom": 0.18, "mean_states_per_eV_per_atom_in_ranges_from_the_fermi_level": {"−1.5 to 0 eV": 0.53, "−0.3 to 0 eV": 0.21, "0 to 0.3 eV": 0.17, "0 to 1.5 eV": 0.39}, "shares_at_the_fermi_level_percent": {"Sr 4d": 30, "Pt 5d": 29, "Sb 5p": 22, "Sb 5s": 4, "the rest": 15}, "states_at_the_fermi_level_per_eV_per_atom_of_its_element": {"Sr 4d": 0.13, "Pt 5d": 0.13, "Sb 5s": 0.033, "Sb 5p": 0.19}}, "structure": {"cell": {"a": 4.611, "b": 5.779, "c": 9.182}, "sites": [["Sr", "4i", 0, 0, 0.3002], ["Pt", "4g", 0, 0.2663, 0], ["Sb", "2b", 0, 0.5, 0.5]], "relaxed_in": "r²SCAN+rVV10", "starting_structure": "a calculated one from the Alexandria database"}, "ground_state": {"method": "r²SCAN+rVV10", "program": "our DFT code", "energy_above_hull_meV_per_atom": 41, "magnetic_order": "none"}, "notes_on_the_results": {"notes": ["Within 1.5 eV of the Fermi level the density of states, per eV and atom and averaged over about 0.1 eV, is highest (0.81) at −1.15 eV. Within 1.5 eV of the Fermi level it is lowest (0.16) at +0.10 eV."]}, "run_times": {"this_property": ["Our DFT code, r²SCAN+rVV10 single point with density of states, 2 runs (5 atoms, 9×9×9 k-mesh, 16×16×16 k-mesh for the density of states): 20 to 24 s each on 16 vCPUs (AMD EPYC).", "Of these, the runs added for the analysis of the shells (methods run: r²SCAN+rVV10) used 6.4 vCPU-minutes.", "Of these, the runs added for the analysis of the Fermi level (methods run: r²SCAN+rVV10) used 5.3 vCPU-minutes.", "A calculation may also rest on runs that weren't added for it."]}}